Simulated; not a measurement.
{"formula": "Na3CePu2Se6", "space_group": "C2/m", "property": "altermagnetism and spin splitting", "method": {"name": "r²SCAN+rVV10", "program": "dft", "known_error": "Its classing of a given order agreed with a second analysis for all 137 antiferromagnets in our tests, so it is as sure as the calculated order and structure."}, "notes": ["These values belong to the calculated collinear order, which may well not be the real one, and another order would have others.", "The values leave out spin–orbit coupling.", "The remaining notes are on the crystal's structure and ground state.", "r²SCAN leaves the 4f electron of trivalent Ce at the Fermi level, which can make an insulator a metal. A partly filled 4f shell has several states in r²SCAN, and a calculation can end in one that is up to 0.1 eV per atom above the lowest.", "A partly filled 5f shell has several states in r²SCAN, and a calculation can end in one that is up to 0.1 eV per atom above the lowest, with another gap and another ranking of the magnetic orders.", "The moments on plutonium are the spins alone, without the orbital moment, which opposes the spin and is usually as large or larger. The real moments on plutonium, and their order, may be quite different, or they may vanish. With five 5f electrons plutonium's real moment is about 1 μB at most, and with six it is zero, so a larger spin here doesn't mean a larger real moment.", "r²SCAN puts the filled 5f levels of plutonium too high and the empty ones too low, so the real gap may be much wider than r²SCAN's.", "r²SCAN+rVV10 can choose the wrong magnetic order, or give one to a crystal that really has none."], "caution": "The crystal's structure or ground state is in some doubt; see the notes after the results.", "values": {"is_altermagnet": false, "largest_spin_moment_within_a_sphere_μB": 4.82}, "structure": {"cell": {"a": 7.392, "b": 12.725, "c": 7.244, "beta": 109.72}, "sites": [["Na", "2a", 0, 0, 0], ["Na", "4g", 0, 0.3337, 0], ["Ce", "2d", 0, 0.5, 0.5], ["Pu", "4h", 0, 0.1667, 0.5], ["Se", "4i", 0.2419, 0, 0.7378], ["Se", "8j", 0.2474, 0.3313, 0.7378]], "relaxed_in": "r²SCAN+rVV10", "starting_structure": "a calculated one from the Alexandria database"}, "ground_state": {"method": "r²SCAN+rVV10", "program": "dft", "energy_above_hull_meV_per_atom": 0, "magnetic_order": "antiferromagnetic"}, "notes_on_the_results": {"notes": ["In the calculated order, Pu spins are parallel out to 4.24 Å, and opposed in all of the Pu–Pu pairs at 4.26 Å. In the calculated order, Ce spins are parallel out to 7.24 Å, and opposed in all of the Ce–Ce pairs at 7.36 Å and in none at 7.39 Å. The real crystal's pattern can be another.", "It isn't an altermagnet, since a translation takes one spin's atoms to the other's, which makes the two spins' bands the same at every k-point. None of the orders that were searched is one.", "The remaining notes are on the crystal's structure and ground state.", "The ground state's band edges weren't searched for again with spin–orbit coupling, so its gap with that may be too wide."]}}